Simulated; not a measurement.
{"formula": "SmCu2Ge2", "space_group": "I4/mmm", "property": "surface energy and work function", "of": {"face": "(1 0 3)", "termination": "Cu, with Ge at 0.30 Å beneath it as cut"}, "method": {"name": "r²SCAN on a slab", "program": "our DFT code", "known_error": "In our r²SCAN tests, work functions were 0.2 eV too low on average and up to 0.7 (37 faces of 16 crystals), and five elements' mean surface energies within 21% of measurement; compounds' are untested."}, "notes": ["The surface stress is rough: in our test on one face of a metal, it went from 0.8 to 1.9 N/m with the mesh and the thickness.", "The slab is bare and stoichiometric. A learned potential (PET-OMat) chose its cut and starting positions, from which r²SCAN relaxed it. A reconstruction may have been missed, and no other thickness was tried.", "The remaining notes are on the crystal's structure and ground state.", "Sm is calculated as trivalent, with its 4f electrons held in the core, so their moment and levels are left out. Its PAW file is pslibrary's, regenerated with an added f projector that was set by agreement with VASP."], "caution": "The crystal's structure or ground state is in some doubt; see the notes after the results.", "values": {"surface_energy_J_per_m2": 1.06, "work_function_eV": 4.07, "tensile_surface_stress_averaged_over_directions_N_per_m": 0.3, "outer_atoms_move_out_from_slab_middle_A": {"Cu": -0.39}}, "structure": {"cell": {"a": 4.091, "c": 10.205}, "sites": [["Sm", "2a", 0, 0, 0], ["Cu", "4d", 0, 0.5, 0.25], ["Ge", "4e", 0, 0, 0.3782]], "relaxed_in": "r²SCAN", "starting_structure": "a calculated one from the Materials Project", "slab": {"atoms": 30, "thickness_A": 15.7, "surface_cell": {"a": 4.09, "b": 8.24, "gamma": 104.4}}}, "ground_state": {"method": "r²SCAN", "program": "our DFT code", "energy_above_hull_meV_per_atom": 0, "magnetic_order_without_4f_moments": "none"}, "notes_on_the_results": {"notes": ["The cut breaks 18.4 Sm–Cu (3.27 Å), 12.3 Sm–Ge (3.15 Å), 6.1 Cu–Cu (2.89 Å), 6.1 Cu–Ge (2.43 Å) and 3.1 Ge–Ge (2.49 Å) bonds per nm², for the two new faces together.", "The remaining notes are on the crystal's structure and ground state.", "Learned potentials relaxed some other structures of this formula and put them higher, and DFT didn't calculate them, so one may still be lower."]}, "run_times": {"this_property": ["The learned potential PET-OMat, first guess at the structure, which DFT may not use (5 atoms): 8 s on 4 vCPUs (Intel Xeon).", "The learned potential PET-OMat, screening and relaxations of candidate slabs, 3 runs (at most 112 atoms): from 32 s (1 face) to 1.9 min (13 faces) on 16 vCPUs, summing to 3.2 min.", "Our DFT code, r²SCAN relaxation in a fixed cell (30 atoms, 45 k-points, cell with vacuum, 5 steps): 2.5 min on 4 vCPUs (AMD EPYC 9R45).", "Our DFT code, r²SCAN relaxation in a fixed cell, 4 runs (cell with vacuum): from 18 s (15 atoms, 81 k-points, 4 steps) to 2.6 min (40 atoms, 35 k-points, 5 steps) on 16 vCPUs, summing to 4.3 min.", "Our DFT code, r²SCAN single point, 5 runs: from 57 s (10 atoms, 1,274 k-points) to 3.4 min (40 atoms, 70 k-points, cell with vacuum) on 16 vCPUs, summing to 9.8 min.", "Our DFT code, r²SCAN single point, 5 runs: from 66 s (5 atoms, 2,548 k-points) to 2.9 min (5 atoms, 2,450 k-points) on 4 vCPUs (Intel Xeon), summing to 8.7 min.", "Together these used 5.4 vCPU-hours.", "These runs were for 5 cuts of its faces together."]}}